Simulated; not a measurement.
{"formula": "La4Bi2O9", "space_group": "P1", "property": "quasiparticle band gap", "method": {"name": "G₀W₀ from r²SCAN, without phonons or spin–orbit coupling, but for the values that name the coupling", "program": "dft", "known_error": "In our tests on nine simple compounds of Tl, Pb or Bi, G₀W₀ from r²SCAN was 0.3 eV too wide on average with spin–orbit coupling."}, "notes": ["For the gap with spin–orbit coupling, each band edge is moved as the coupling moves it in r²SCAN.", "Excitons absorb light below this gap: by some tens of meV in a covalent semiconductor, by up to several tenths of an eV in an oxide, and by 1 to 4 eV where molecular ions or separate groups, such as NO₂⁻ or VO₄³⁻, hold them.", "The DFT code gives the quasiparticle levels, and our own scripts extrapolate them in plane waves and k-points and interpolate them onto a denser mesh of k-points.", "Coordinates of k are in the reciprocal axes of the conventional cell."], "caution": "The crystal's structure or ground state is in some doubt; see the notes after the results.", "values": {"band_gap_eV": 4.15, "gap_type": "indirect", "valence_top_at": "zone-boundary point k = (0.5, −0.5, 0.5)", "conduction_bottom_at": "zone-boundary point k = (0, 0.5, −0.5)", "least_direct_gap_eV": 4.33, "least_direct_gap_at": "zone-boundary point k = (0, 0.5, −0.5)", "numerical_error_eV": 0.1, "quasiparticle_weight_at_valence_top": 0.77, "quasiparticle_weight_at_conduction_bottom": 0.82, "gap_between_the_same_states_in_r²SCAN_eV": 2.9, "gap_between_the_same_states_with_bare_exchange_eV": 10.1, "band_gap_with_spin_orbit_eV": 4.02, "conduction_bottom_with_spin_orbit_at": "near k = (0.01, 0.43, −0.69)", "least_direct_gap_with_spin_orbit_eV": 4.2}, "structure": {"cell": {"a": 5.815, "b": 5.842, "c": 9.325, "alpha": 108.78, "beta": 93.94, "gamma": 92.45}, "sites": [["La", "1a", 0, 0, 0], ["La", "1a", 0.0092, 0.3597, 0.723], ["La", "1a", 0.0465, 0.6783, 0.3611], ["La", "1a", 0.5638, 0.4941, 0.0176], ["Bi", "1a", 0.4609, 0.8434, 0.7441], ["Bi", "1a", 0.6219, 0.0811, 0.3179], ["O", "1a", 0.1668, 0.598, 0.5796], ["O", "1a", 0.2702, 0.1703, 0.8591], ["O", "1a", 0.2928, 0.7077, 0.9003], ["O", "1a", 0.3832, 0.7468, 0.2599], ["O", "1a", 0.7608, 0.6578, 0.844], ["O", "1a", 0.7666, 0.1747, 0.8648], ["O", "1a", 0.8241, 0.8332, 0.1748], ["O", "1a", 0.837, 0.3302, 0.2028], ["O", "1a", 0.8519, 0.0498, 0.4926]], "relaxed_in": "r²SCAN", "starting_structure": "a calculated one from the Materials Project"}, "ground_state": {"method": "r²SCAN", "program": "dft", "energy_above_hull_meV_per_atom": 96, "band_gap_eV": 2.89, "band_gap_with_spin_orbit_eV": 2.76, "magnetic_order": "none"}, "notes_on_the_results": {"notes": ["On 18 k-points, with the screening and the empty bands cut off at 100 eV, G₀W₀'s gap is an unconverged 3.69 eV. Extrapolating the mesh, from 12 and 18 points, changes that by 0.00 eV. Extrapolating the basis, by runs with harder PAW files and cutoffs of up to 260 eV on a coarser mesh, and by a remainder that is fitted to higher cutoffs in small cells, changes it by +0.46 eV. An edge lies between the mesh's points, where the correction is interpolated. The numerical error is about ±0.10 eV, mostly from the basis.", "The remaining notes are on the crystal's structure and ground state.", "The crystal's relaxation moved far from the starting structure."]}, "run_times": {"this_property": ["G₀W₀@r²SCAN quasiparticle energies with their ground state, 3 runs (15 atoms): from 40 s (2 k-points, 2,914 bands, 260 eV screening cutoff) to 77 s (18 k-points, 742 bands, 100 eV screening cutoff) on 16 vCPUs (AMD EPYC), summing to 2.8 min.", "G₀W₀@r²SCAN quasiparticle energies with their ground state, 3 runs (15 atoms, 2 k-points): from 9 s (742 bands, 100 eV screening cutoff) to 34 s (1,509 bands, 165 eV screening cutoff) on 4 vCPUs (AMD EPYC), summing to 64 s.", "r²SCAN single point with band energies, 2 runs (15 atoms, 36 k-points): 24 s (bands at 4 k-points) and 31 s (bands at 12 k-points) on 4 vCPUs (Intel Xeon).", "r²SCAN+SOC single point with band energies (15 atoms, 36 k-points, with a search for the band edges over many further k-points): 4 s on one H100 GPU.", "Together these used 52 vCPU-minutes and 4 s of an H100."]}}